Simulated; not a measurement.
{"formula": "Zr2FeCu", "space_group": "Fm-3m", "property": "plasma frequency and Fermi velocity", "method": {"name": "r²SCAN", "program": "The DFT code and BoltzTraP2 26.3.1", "known_error": "In our tests on 28 metals, its plasma frequencies missed the measured ones by 13% in the median and were mostly too high, most of all in the magnets Fe and FeSn, at 1.7 and 2.6 times the measured."}, "notes": ["BoltzTraP2 interpolated the bands from 256 irreducible k-points. The sums over the Fermi surface are at 300 K, without spin–orbit coupling. The plasma frequency is Drude's, unscreened. All electrons are taken to have one mean free path λ, which isn't calculated. Correlations that make electrons heavier are left out.", "These are the figures of the magnetic order that is given, and can change much with that order.", "The remaining notes are on the crystal's structure and ground state.", "r²SCAN puts the magnetic metals Cr, Fe and Co too low in energy beside many of their compounds, so one that has been made can seem unstable, most of all where that element is among its competing phases.", "r²SCAN can give a metal moments that are too large, or that the real one lacks, and can choose the wrong order."], "values": {"plasma_frequency_eV": 4.43, "rms_fermi_velocity_1e5_m_per_s": 4.15, "resistivity_times_mean_free_path_1e-16_ohm_m2": 11.3, "spin_polarisation_of_current_percent": 31}, "structure": {"cell": {"a": 6.472}, "sites": [["Zr", "8c", 0.25, 0.25, 0.25], ["Fe", "4a", 0, 0, 0], ["Cu", "4b", 0.5, 0.5, 0.5]], "relaxed_in": "r²SCAN", "starting_structure": "a calculated one from the Alexandria database"}, "ground_state": {"method": "r²SCAN", "program": "dft", "energy_above_hull_meV_per_atom": 89, "magnetic_order": "ferrimagnetic"}, "notes_on_the_results": {"notes": ["The mean plasma frequency is 3.59 eV for the majority spin and 2.60 eV for the minority spin, which add in squares. In these sums the two spins have 0.37 and 0.37 states per eV and atom, with root-mean-square velocities of 4.74 and 3.44 × 10⁵ m/s. With one relaxation time, the current's spin polarisation is 31%, in favour of the majority spin."]}, "run_times": {"this_property": ["r²SCAN single point with band energies, 3 runs (4 atoms, 15×15×15 k-mesh, spin-polarised): from 28 s (bands at 256 k-points) to 30 s (bands at 104 k-points) on 4 vCPUs (Intel Xeon), summing to 87 s.", "r²SCAN single point with band energies, 2 runs (4 atoms, 15×15×15 k-mesh, bands at 320 k-points, spin-polarised): 7 to 23 s each on 16 vCPUs.", "BoltzTraP2, band interpolation and Boltzmann transport, 3 runs (4 atoms, 7 bands): from 11 s (47 irreducible k-points) to 11 s (256 irreducible k-points) on 4 vCPUs (AMD EPYC), summing to 33 s.", "Together these used 16 vCPU-minutes."]}}